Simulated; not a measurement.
{"formula": "Fe2Ni3Pt3", "space_group": "Pmmm", "property": "plasma frequency and Fermi velocity", "method": {"name": "r²SCAN", "program": "The DFT code and BoltzTraP2 26.3.1", "known_error": "In our tests on 28 metals, its plasma frequencies missed the measured ones by 13% in the median and were mostly too high, most of all in the magnets Fe and FeSn, at 1.7 and 2.6 times the measured."}, "notes": ["BoltzTraP2 interpolated the bands from 332 irreducible k-points. The sums over the Fermi surface are at 300 K, without spin–orbit coupling. The plasma frequency is Drude's, unscreened. All electrons are taken to have one mean free path λ, which isn't calculated. Correlations that make electrons heavier are left out.", "These are the figures of the magnetic order that is given, and can change much with that order.", "The remaining notes are on the crystal's structure and ground state.", "r²SCAN puts the magnetic metals Cr, Fe and Co too low in energy beside many of their compounds, so one that has been made can seem unstable, most of all where that element is among its competing phases.", "r²SCAN can give a metal moments that are too large, or that the real one lacks, and can choose the wrong order."], "structure": {"cell": {"a": 3.643, "b": 3.767, "c": 7.525}, "sites": [["Fe", "2q", 0, 0, 0.2399], ["Ni", "1b", 0.5, 0, 0], ["Ni", "1e", 0, 0.5, 0], ["Ni", "1g", 0, 0.5, 0.5], ["Pt", "1d", 0.5, 0, 0.5], ["Pt", "2t", 0.5, 0.5, 0.2403]], "relaxed_in": "r²SCAN", "starting_structure": "a calculated one from the Alexandria database"}, "values": {"plasma_frequency_eV": 5.48, "rms_fermi_velocity_1e5_m_per_s": 5.18, "resistivity_times_mean_free_path_1e-16_ohm_m2": 11.4, "lowest_plasma_frequency_eV": 5.37, "highest_plasma_frequency_eV": 5.66, "resistivity_times_mean_free_path_along_best_axis_1e-16_ohm_m2": 10.7, "resistivity_times_mean_free_path_along_worst_axis_1e-16_ohm_m2": 12.2, "spin_polarisation_of_current_percent": 64}, "ground_state": {"method": "r²SCAN", "program": "dft", "energy_above_hull_meV_per_atom": 8, "magnetic_order": "ferromagnetic"}, "notes_on_the_results": {"notes": ["The plasma frequency is 5.66 eV along a, 5.41 along b and 5.37 along c, with a root mean square of 5.48.", "The resistivity times λ is 10.7 × 10⁻¹⁶ Ω m² along a, 11.2 along b and 12.2 along c, with a harmonic mean of 11.4.", "The mean plasma frequency is 4.96 eV for the majority spin and 2.33 eV for the minority spin, which add in squares. In these sums the two spins have 0.11 and 0.44 states per eV and atom, with root-mean-square velocities of 10.4 and 2.47 × 10⁵ m/s. With one relaxation time, the current's spin polarisation is 64%, in favour of the majority spin."]}, "run_times": {"this_property": ["r²SCAN single point with band energies, 3 runs (8 atoms, 880 k-points, spin-polarised): from 13 s (bands at 132 k-points) to 23 s (bands at 320 k-points) on 16 vCPUs (AMD EPYC), summing to 54 s.", "BoltzTraP2, band interpolation and Boltzmann transport, 2 runs (8 atoms): 35 s (14 bands, 132 irreducible k-points) and 39 s (15 bands, 332 irreducible k-points) on 4 vCPUs (AMD EPYC).", "Together these used 19 vCPU-minutes."]}}